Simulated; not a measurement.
{"step": "AlH(CH3)F* → AlHF* + CH3*", "face": "RhAl(110)", "about": "Part of a network of reactions for the thermal atomic layer deposition of RhAl on itself. The slab was cut from the crystal at rev-vdW-DF2's lattice (a = 2.990 Å), and is 6.4 Å thick, with its lowest 50% of atoms held and Al and Rh outermost. In rev-vdW-DF2 it had the lowest surface energy of 8 endings of 5 low-index faces that aren't polar, each in its smallest cell, at chemical potentials midway between those of the film's equilibria with its two neighbouring solids. In rev-vdW-DF2's tests of this slab with Cl, CO and an adatom, a finer k-mesh than the energies' moved an energy of adsorption by up to 0.04 eV (2.3%), a wider cell (where the site was the same) by 0.009 eV (0.5%), and more held layers by 0.06 eV (3.7%), where the percentages are of those energies' mean size.", "method": "Plane-wave PAW DFT in our DFT code. rev-vdW-DF2 made the structures and vibrations, from starts that learned potentials proposed, and r²SCAN+rVV10, optB88-vdW and RPBE are single points on those structures. optB88-vdW is close kin to rev-vdW-DF2, so their agreement shows little, and RPBE has no dispersion, so it binds large fragments too weakly. A star marks what is adsorbed. Each fragment is alone in its cell on a clean face, where a film that grows is crowded and rough. Energies are electronic, with no zero-point energy unless they say so. The slab is Al32Rh32, with its lowest 32 atoms held, in a cell of 1.01 nm² by 25 Å, with a dipole correction. Its k-mesh is 2×2 shifted for structures and 3×3 for energies, which are extrapolated from a Gaussian smearing of 0.2 eV. Each energy had a search for lower electronic states. rev-vdW-DF2's also tested for a magnet, and the other methods have spin only where it found one. Wavenumbers are with the slab held still, so by the reduced mass the stretch of a bond to one of its atoms is too low, by up to about half where that atom is much the lighter. Reactants and products are each at their lowest found, and apart, from runs that aren't among those timed here. Free molecules and solids were relaxed in rev-vdW-DF2 too, in cells and meshes of their own, and each method has one cutoff for them and the slab. Atoms count as bonded within 1.22 times the sum of their covalent radii plus 0.1 Å, and hollows of different stacking aren't told apart.", "search": "The learned potential PET-MAD began 18 scans and 40 guesses with the bonds half made, and refined the lowest, which it also tried at 24 other places. Another learned potential climbed from 32 copies of the lowest tops. DFT tried 1 of the lowest paths, and a lower one may exist. Moves between sites and conformers are taken to be faster than the step. One calculator jumped between all these structures, which is the likely cause of any warning on its trajectory's energy.", "known_errors": ["Against 15 barriers of small molecules on Ru, Rh, Ir and NiAl, derived from measurements (three are those of functionals that match molecular beams, one of them RPBE), the mean absolute error was 0.41 eV (46% of the mean size) in rev-vdW-DF2, 0.50 (55%) in r²SCAN+rVV10, 0.35 (39%) in optB88-vdW and 0.16 (18%) in RPBE. On average rev-vdW-DF2 put the 7 from the gas 0.56 eV (77%) too low, the 5 splittings on the surface 0.29 eV (31%) too low and the 3 recombinations 0.28 eV (22%) too high. In rev-vdW-DF2, 29 differences between them of over 0.2 eV (0.87 on average) were 58% off, and 86% had the right sign. So rev-vdW-DF2 missed our pass mark (0.2 eV and 25%, with differences under 50% off and 85% right in sign). RPBE met it. Trends between faces are barely tested. No measured case had a halogen, a precursor or a large ligand, or was on Mo or a silicide.", "In all 26 whole reactions that were checked against tabulated enthalpies (of metal halides, carbonyls and RuO₄), all four methods put the way from the gaseous precursor to the film too far uphill, by a mean 1.6 to 1.9 eV a molecule (47% to 57% of the mean size). Their spread doesn't show this error, and how it's shared among the steps is unknown.", "A random 162 steps were searched again on PET-MAD alone, about three times as hard and from another seed. In rev-vdW-DF2 its top was over 0.1 eV lower (about 14% of a typical barrier) in 24, and that much higher in 11. Only 10 of the lower ones were converged saddles that lead to the products, and those were at most 0.5 eV lower.", "As a test of the program alone, VASP made r²SCAN+rVV10 single points on the same structures for 1099 steps of smaller fragments without spin. Its barriers differed from our DFT code's by a mean 0.004 eV (0.6% of their mean size), and by at most 0.03."], "outcome": "The top is a saddle that was converged on DFT's forces, with a negative curvature along its mode. DFT relaxations from its two sides gave the structures before and after it. Those could stop at 0.05 eV/Å, so either may be a shelf and no true minimum.", "top_above_the_reactants_eV": {"rev-vdW-DF2": 0.77, "r²SCAN+rVV10": 0.73, "optB88-vdW": 0.83, "RPBE": 0.88, "range": "0.15 eV, 19% of their mean size (0.10 eV without RPBE)"}, "top_above_the_free_molecule_eV": {"rev-vdW-DF2": -1.95, "r²SCAN+rVV10": -2.37, "optB88-vdW": -1.83, "RPBE": -1.16, "range": "1.21 eV, 66% of their mean size (0.54 eV without RPBE)", "signs": "agree"}, "reaction_energy_eV": {"rev-vdW-DF2": 0.35, "r²SCAN+rVV10": 0.26, "optB88-vdW": 0.49, "RPBE": 0.49, "range": "0.23 eV, 58% of their mean size (0.23 eV without RPBE)", "signs": "agree"}, "rates": {"about": "By transition-state theory, at kT/h over the highest in free energy of the top and the two sides, with no tunnelling, diffusion or count of equivalent paths. Where two fragments meet, a constant is per site, and is to be multiplied by both coverages. The adsorbate's atoms vibrate harmonically on a rigid slab, with imaginary modes and those under 50 cm⁻¹ raised to that, which understates the entropy of what is loosely bound.", "°C": [200, 300, 400], "forward": {"rev-vdW-DF2_zero_point_change_to_the_top_eV": -0.04, "rev-vdW-DF2_prefactor_over_the_top_at_300_°C_per_s": "3.3e+12", "log10_rate_constant_per_s": {"rev-vdW-DF2": [4.7, 6.1, 7.1], "r²SCAN+rVV10": [5.2, 6.5, 7.4], "optB88-vdW": [4.1, 5.6, 6.6], "RPBE": [3.5, 5.1, 6.2], "range": [1.7, 1.4, 1.2], "range_without_RPBE": [1.1, 0.9, 0.8]}}, "backward": {"rev-vdW-DF2_zero_point_change_to_the_top_eV": 0.01, "rev-vdW-DF2_prefactor_over_the_top_at_300_°C_per_s": "3.9e+12", "log10_rate_constant_per_s": {"rev-vdW-DF2": [8.0, 8.8, 9.4], "r²SCAN+rVV10": [7.6, 8.4, 9.1], "optB88-vdW": [8.9, 9.5, 10.0], "RPBE": [8.3, 9.0, 9.6], "range": [1.3, 1.1, 0.9], "range_without_RPBE": [1.3, 1.1, 0.9]}}, "from_the_gas": {"about": "Of an ideal gas that is trapped at every collision, and then either leaves or takes this step, on 15 sites a nm².", "collisions_per_site_and_s_at_10_Pa": [10000.0, 9300.0, 8600.0], "log10_chance_per_collision": {"rev-vdW-DF2": [0.0, 0.0, 0.0], "r²SCAN+rVV10": [0.0, 0.0, 0.0], "optB88-vdW": [0.0, 0.0, 0.0], "RPBE": [0.0, 0.0, 0.0], "range": [0.0, 0.0, 0.0], "range_without_RPBE": [0.0, 0.0, 0.0]}}}, "in_rev-vdW-DF2": {"apart": {"AlH(CH3)F*": "Al to 2 Al and 2 Rh; F to 1 Al; H to 1 Rh", "AlHF*": "Al to 2 Al and 2 Rh; H to 1 Rh", "CH3*": "C to 1 Al and 2 Rh"}, "along_the_path": {"before": {"eV_against_the_top_on_the_structures_mesh": -0.79, "parting_Al1–C2_Å": 1.95, "bonded": "Al to 2 Al and 2 Rh; F to 1 Al; H to 1 Rh"}, "top": {"eV_against_the_top_on_the_structures_mesh": 0.0, "parting_Al1–C2_Å": 2.62, "bonded": "Al to 2 Al and 2 Rh; C to 1 Al; H to 1 Rh"}, "after": {"eV_against_the_top_on_the_structures_mesh": -0.28, "parting_Al1–C2_Å": 3.64, "bonded": "Al to 2 Al and 2 Rh; C to 1 Al and 2 Rh; H to 1 Rh"}}, "at_the_top": {"bonds_to_the_slab_Å": {"Al1–Rh(s)": [2.41, 2.5], "Al1–Al(s)": [2.67, 3.03], "C2–Al(s)": [2.11], "H7–Rh(s)": [1.65]}, "own_bonds_Å": {"C2–H3": 1.1, "C2–H4": 1.11, "C2–H5": 1.12, "Al1–F6": 1.66, "Al1–H7": 2.0}, "bader_charge_e": 0.18, "bader_charges_e": {"Al1": 2.05, "C2": -0.73, "H3": 0.02, "H4": 0.0, "H5": 0.01, "F6": -0.87, "H7": -0.3}, "work_function_eV": {"clean": 5.05, "with_it": 5.26}, "d_band_centre_of_the_bonded_atoms_when_clean_eV": -1.61, "largest_move_of_a_slab_atom_Å": 0.15, "wavenumbers_cm-1": "166i 77 95 125 158 203 211 251 295 377 531 609 637 819 1199 1349 1369 1741 2773 2888 2988", "structure_Å": "Al1 0.00 0.00 1.84; C2 -1.93 1.74 2.09; H3 -2.75 1.16 2.54; H4 -1.11 1.80 2.83; H5 -2.28 2.80 2.08; F6 0.21 -0.20 3.48; H7 1.16 1.61 1.55; Al(s) -1.62 1.20 0.08; Al(s) 1.98 -1.31 -0.04; Rh(s) -0.63 -1.24 -0.13; Rh(s) 1.13 1.19 -0.05"}}, "notes": ["No barrier was sought between the gas and its adsorbed state."], "doubts": ["Some of these results are doubtful; see the notes after them."], "notes_on_the_results": {"doubts": ["AlHF* is 0.53 eV higher in rev-vdW-DF2 in the lowest pose found with no bond past the usual limit."]}, "run_times": ["a search for a fragment's poses with the learned potential PET-MAD (71 atoms): 523 s on 16 vCPUs (Intel Xeon).", "a search for a step's saddles with the learned potential PET-MAD (71 atoms): 854 s on 16 vCPUs (AMD EPYC).", "rev-vdW-DF2 search for a saddle and its ends in our DFT code, with the learned potential PET-MAD choosing the steps (71 atoms): 658 s on 16 vCPUs (Intel Xeon).", "rev-vdW-DF2 relaxation of a slab in our DFT code (64 atoms): 21 s on 16 vCPUs (AMD EPYC).", "rev-vdW-DF2 single point on a slab in our DFT code, with a search for lower electronic states, 3 runs (64 to 71 atoms): 12 to 180 s each on 16 vCPUs (AMD EPYC).", "r²SCAN+rVV10 single point on a slab in our DFT code, with a search for lower electronic states, 2 runs (64 to 71 atoms): 72 to 114 s each on 16 vCPUs (AMD EPYC).", "optB88-vdW single point on a slab in our DFT code, with a search for lower electronic states, 2 runs (64 to 71 atoms): 21 to 35 s each on 16 vCPUs (AMD EPYC).", "RPBE single point on a slab in our DFT code, with a search for lower electronic states, 2 runs (64 to 71 atoms): 18 to 66 s each on 16 vCPUs (AMD EPYC, Intel Xeon).", "searches for saddles and their ends with a learned potential, and not DFT (71 atoms): 17 s on one shared H100.", "rev-vdW-DF2 force constants of an adsorbate by finite differences in our DFT code, 2 runs (71 atoms): 354 to 910 s each on 16 vCPUs (AMD EPYC, Intel Xeon)."]}